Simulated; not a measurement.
{"formula": "TaNb5C6", "space_group": "C2/m", "property": "orbital make-up of the electronic states", "method": {"name": "r²SCAN, with Löwdin's projections of the states", "program": "our DFT code", "known_error": "In our tests on 61 crystals, our DFT code and VASP agreed within 0.05 eV on a centre and 1 point on a share nine times in ten, but another choice of orbitals often changes a share by 10 to 60% of itself, and typically moves a centre by 0.1 eV, or by 0.3 for an early metal's d and 0.7 for a metal's p."}, "notes": ["Our DFT code projects the states on free atoms' orbitals, made orthogonal by Löwdin's method, and our own script averages over energy, so counts and shares are approximate.", "A shell's centre is the mean energy of the middle 80% of its filled states, over all its element's atoms, and its marks are the means around their 10% and 90% points. Its count includes its share of the bonds, so a formally empty shell has one too.", "Energies are from the Fermi level, and states are counted down to −17 eV. A shell may have gaps between its marks, so its centre is a mean and needn't be a level. Weight in a distant band can pull a mark far out, and the centre too.", "Densities of states are of both spins, and are converged to about 5%, except beside narrow peaks and in dips. Those at the Fermi level are averaged over about 0.1 eV, so beside a steep edge they take in its tail.", "The rest of the states lies in shells that aren't named, such as most elements' outer s, or in no orbital, as between the atoms. Most metals' empty p shells aren't projected on, so their neighbours' counts and shares take in part of that weight.", "These states are calculated without spin–orbit coupling, which would split Ta 5d."], "values": {"filled_shells": {"Ta 5d": {"electrons_per_atom": 3.6, "centre_eV": null, "lower_mark_eV": null, "upper_mark_eV": -1.5}, "Nb 4d": {"electrons_per_atom": 3.9, "centre_eV": null, "lower_mark_eV": null, "upper_mark_eV": -0.9}, "C 2p": {"electrons_per_atom": 3.3, "centre_eV": -4.61, "lower_mark_eV": -6.5, "upper_mark_eV": -1.9}}, "states_at_the_fermi_level_per_eV_per_atom": 0.33, "mean_states_per_eV_per_atom_in_ranges_from_the_fermi_level": {"−1.5 to 0 eV": 0.29, "−0.3 to 0 eV": 0.32, "0 to 0.3 eV": 0.37, "0 to 1.5 eV": 0.45}, "shares_at_the_fermi_level_percent": {"Nb 4d": 64, "C 2p": 23, "Ta 5d": 9, "the rest": 4}, "states_at_the_fermi_level_per_eV_per_atom_of_its_element": {"Ta 5d": 0.36, "Nb 4d": 0.5, "C 2p": 0.15}}, "structure": {"cell": {"a": 5.484, "b": 9.503, "c": 5.486, "beta": 109.48}, "sites": [["Ta", "2a", 0, 0, 0], ["Nb", "2d", 0, 0.5, 0.5], ["Nb", "4g", 0, 0.3326, 0], ["Nb", "4h", 0, 0.1679, 0.5], ["C", "4i", 0.2482, 0, 0.7517], ["C", "8j", 0.2483, 0.1652, 0.2486]], "relaxed_in": "r²SCAN", "starting_structure": "a calculated one from the Alexandria database"}, "ground_state": {"method": "r²SCAN", "program": "our DFT code", "energy_above_hull_meV_per_atom": 9, "magnetic_order": "none"}, "notes_on_the_results": {"notes": ["Part of Ta 5d lies far down, among the s bands, which pull its lower mark down to −11.0 eV, and can pull its centre too, which comes out at −5.11 eV, so neither is given as a value.", "Part of Nb 4d lies far down, among the s bands, which pull its lower mark down to −10.4 eV, and can pull its centre too, which comes out at −4.70 eV, so neither is given as a value.", "Within 1.5 eV of the Fermi level the density of states, per eV and atom and averaged over about 0.1 eV, is highest (0.58) at +1.25 eV. Within 1.5 eV of the Fermi level it is lowest (0.22) at the lower end of that range."]}, "run_times": {"this_property": ["Our DFT code, r²SCAN single point with density of states (12 atoms, 448 k-points, 2,925-point k-mesh for the density of states): 39 s on 16 vCPUs (AMD EPYC)."]}}